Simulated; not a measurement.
{"formula": "Sb(SO4)2", "space_group": "P-3m1", "property": "plasma frequency and Fermi velocity", "method": {"name": "r²SCAN+rVV10", "program": "The DFT code and BoltzTraP2 26.3.1", "known_error": "In our tests on 28 metals, its plasma frequencies missed the measured ones by 13% in the median and were mostly too high, most of all in the magnets Fe and FeSn, at 1.7 and 2.6 times the measured."}, "notes": ["BoltzTraP2 interpolated the bands from 465 irreducible k-points. The sums over the Fermi surface are at 300 K, without spin–orbit coupling. The plasma frequency is Drude's, unscreened. All electrons are taken to have one mean free path λ, which isn't calculated. Correlations that make electrons heavier are left out."], "caution": "The crystal's structure or ground state is in some doubt; see the notes after the results.", "structure": {"cell": {"a": 5.312, "c": 5.919}, "sites": [["Sb", "1a", 0, 0, 0], ["S", "2d", "1/3", "2/3", 0.3021], ["O", "2d", "1/3", "2/3", 0.5424], ["O", "6i", 0.1814, 0.8186, 0.21]], "relaxed_in": "r²SCAN+rVV10", "starting_structure": "a calculated one from the Alexandria database"}, "values": {"plasma_frequency_eV": 1.89, "rms_fermi_velocity_1e5_m_per_s": 3.23, "resistivity_times_mean_free_path_1e-16_ohm_m2": 44.7, "lowest_plasma_frequency_eV": 0.35, "highest_plasma_frequency_eV": 2.3, "resistivity_times_mean_free_path_along_best_axis_1e-16_ohm_m2": 30.2, "resistivity_times_mean_free_path_along_worst_axis_1e-16_ohm_m2": null}, "ground_state": {"method": "r²SCAN+rVV10", "program": "dft", "energy_above_hull_meV_per_atom": 101, "magnetic_order": "none"}, "notes_on_the_results": {"notes": ["The plasma frequency is 2.30 eV in the ab plane and 0.35 along c, with a root mean square of 1.89. On their own k-mesh, these sums have 0.17 states per eV and atom at the Fermi level.", "The resistivity times λ is 30.2 × 10⁻¹⁶ Ω m² in the ab plane and 1200 along c, with a harmonic mean of 44.7. A product of over 999 isn't given as a value, since it is only rough, and the k-mesh's noise can make it far too low.", "The remaining notes are on the crystal's structure and ground state.", "Another structure of this formula, one from the Materials Project in space group Pbca, whose strongest bonds, judged by their lengths, form a three-dimensional network, lies 64 meV per atom below the crystal.", "The ground state's Fermi level lies about 1.2 eV above a gap of about 0.6 eV, with 1 electron between them for every 11 atoms, and about 0.4 eV below a gap of about 3.3 eV, with 1 hole between them for every 11 atoms.", "By the formula's charges, its Sb has a partly filled s shell, so in the real crystal those ions may split into two valences and open a gap. In our tests BaBiO₃, SrBiO₃ and BiO₂ were metals with one Bi site, but had gaps in lower forms with two."]}, "run_times": {"this_property": ["r²SCAN+rVV10 single point with band energies, 5 runs (11 atoms, 448 k-points): from 6 s (bands at 72 k-points) to 15 s (bands at 465 k-points) on 16 vCPUs (AMD EPYC), summing to 43 s.", "BoltzTraP2, band interpolation and Boltzmann transport, 3 runs (11 atoms, 1 band): from 2 s (72 irreducible k-points) to 3 s (465 irreducible k-points) on 4 vCPUs (AMD EPYC), summing to 7 s.", "Together these used 12 vCPU-minutes."]}}